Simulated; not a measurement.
{"material": "amorphous Ta₇₀Hf₁₇Ti₁₃ oxide", "nominal_atomic_percent": {"Hf": 5.07, "O": 70.15, "Ta": 20.9, "Ti": 3.88}, "how_its_cells_were_made": "The learned potential PET-MAD-S 1.6 cooled 6 melts of about 100 atoms (starting temperature 4100 to 4500 K) at 89 to 98 K/ps, with its pressure corrected to DFT's, to 45% of their starting temperature, and then to 300 K in a few ps. VASP, in r²SCAN+rVV10 without spin, then relaxed each glass's atoms and volume at 0 K. Springs kept the hot anions from pairing. So fast a quench leaves more disorder than a real glass has, and the composition may really crystallise or unmix.", "cell": "Number 5 of 5. One cell's values scatter about the glass's.", "atoms_in_the_cell": {"Hf": 5, "O": 71, "Ta": 22, "Ti": 3}, "structure": {"method": "A learned potential's quench, last relaxed in r²SCAN+rVV10 by our DFT code.", "cubic_cell_side_angstrom": 11.145, "positions_angstrom": {"Hf": [[10.36, 1.44, 7.47], [7.73, 8.85, 6.59], [6.83, 9.34, 10.7], [1.2, 5.39, 1.73], [4.15, 5.59, 2.8]], "O": [[0.23, 4.96, 0.11], [3.57, 3.02, 7.52], [1.34, 7.44, 1.52], [6.18, 10.52, 1.05], [6.26, 1.8, 2.1], [10.29, 8.37, 9.92], [6.11, 2.43, 5.02], [3.91, 8.88, 5.22], [8.46, 1.95, 3.57], [10.85, 6.08, 8.71], [3.19, 5.4, 0.97], [0.27, 3.11, 7.98], [6.88, 3.89, 6.8], [10.53, 5.24, 5.82], [5.83, 10.93, 9.8], [6.11, 7.59, 6.59], [8.91, 6.87, 2.6], [0.78, 10.63, 10.88], [8.38, 4.4, 1.72], [1.51, 2.18, 10.24], [2.27, 1.29, 4.35], [9.48, 3.71, 9.65], [4.04, 9.28, 8.46], [4.1, 1.56, 0.27], [7.64, 10.62, 3.3], [4.5, 5.39, 9.27], [5.87, 5.77, 1.18], [10.2, 10.45, 7.97], [6.37, 10.22, 7.14], [10.51, 0.92, 5.56], [2.89, 7.44, 10.31], [7.81, 5.05, 4.74], [11.13, 3.61, 2.33], [2.0, 4.79, 6.35], [9.56, 7.99, 7.19], [2.96, 6.35, 4.34], [8.42, 6.37, 10.66], [3.74, 0.07, 6.49], [2.37, 3.96, 2.89], [10.31, 1.13, 9.61], [9.94, 9.77, 3.05], [2.54, 9.76, 3.09], [1.2, 0.91, 7.48], [8.31, 1.42, 8.25], [7.73, 0.63, 5.47], [1.17, 8.96, 8.12], [5.61, 7.77, 10.49], [9.26, 1.85, 0.73], [0.41, 5.86, 3.49], [1.29, 10.13, 5.52], [4.81, 0.1, 3.98], [4.69, 5.14, 6.23], [9.49, 9.81, 5.56], [7.72, 8.48, 8.85], [8.39, 5.76, 7.82], [7.41, 8.26, 1.32], [5.53, 6.36, 4.22], [6.98, 2.21, 10.51], [10.77, 1.32, 3.07], [7.63, 8.3, 4.61], [8.67, 10.39, 10.75], [9.14, 2.9, 6.46], [0.66, 7.65, 5.8], [2.05, 4.42, 9.02], [3.23, 0.7, 9.14], [4.15, 7.61, 1.89], [5.66, 1.59, 7.75], [3.21, 10.03, 0.3], [1.96, 1.3, 1.58], [5.12, 4.0, 3.41], [3.23, 6.94, 7.26]], "Ta": [[5.85, 1.07, 0.34], [2.71, 8.7, 1.59], [7.18, 2.0, 6.79], [4.53, 7.22, 5.72], [8.39, 8.7, 2.99], [11.13, 9.27, 6.58], [9.14, 7.19, 8.96], [1.14, 5.99, 5.17], [6.42, 0.93, 3.75], [9.39, 2.86, 2.2], [0.15, 4.49, 9.46], [5.99, 4.46, 5.01], [1.42, 2.26, 3.0], [4.42, 6.37, 10.8], [2.43, 0.6, 10.96], [4.89, 10.96, 8.01], [9.49, 0.24, 4.2], [2.08, 2.23, 8.4], [3.02, 10.65, 4.83], [8.84, 4.75, 6.32], [7.75, 6.18, 1.22], [10.34, 10.3, 9.93]], "Ti": [[8.77, 2.12, 10.04], [2.71, 8.14, 8.59], [3.35, 4.81, 7.66]]}}, "density": {"method": "The volume that VASP's r²SCAN+rVV10 gave after the learned potential's quench.", "known_error": "It was 4% from the measured density (root mean square) in 45 oxide glasses and dense films.", "g_per_cm3": 7.38}, "thermal_conductivity": {"method": "Calculated by the harmonic theory of Allen and Feldman, in r²SCAN+rVV10 without spin, by our plane-wave PAW DFT code. That relaxed the cell's atoms again at its volume, to 0.003 eV/Å, and found its force constants by perturbation theory, at 500 eV and Γ. They were interpolated to 4×4×4 wavevectors, with the long-ranged forces of the Born charges. A mode's diffusivity sums its couplings to the others by the heat flux, and we gave that sum's delta function a Gaussian's standard deviation of 1.1 meV, which is four spacings of the lower half of the modes. The modes have Bose–Einstein statistics, and the structure is frozen at every temperature. Anharmonicity, the long free paths of sound waves, any electrons' heat and a film's interfaces are left out.", "known_error": "It usually reads low, and it failed its check on films. For about 55 bulk oxide glasses at room temperature, it gave a median 0.8 of the measured value, and 0.65 to 1.1 for eight in ten. About a quarter of those were measured as diffusivities, which we multiplied by our own heat capacities. For 19 oxide and nitride films the median was 0.8 too, but that range was 0.5 to 1.6, and it predicted the changes between one laboratory's films no better than assuming none. In–Zn and In–Ga–Zn oxides read 0.45 to 0.75, and no oxide of Hf or Zr could be checked. Other temperatures are nearly unchecked, and the cold values can be much lower still, as Si₃N₄'s was at 100 K.", "at_300_k_w_per_m_k": 0.687, "along_x_y_and_z_at_300_k_w_per_m_k": [0.7, 0.665, 0.697], "by_temperature_w_per_m_k": {"100 K": 0.361, "150 K": 0.484, "200 K": 0.573, "250 K": 0.638, "300 K": 0.687, "400 K": 0.752, "500 K": 0.79, "600 K": 0.813}}, "dielectric_response": {"method": "Perturbation theory in r²SCAN+rVV10 by our DFT code, on a shifted 2×2×2 mesh, with the ions' part from the harmonic modes at Γ. One soft mode can dominate that part in a cell.", "known_error": "These weren't themselves checked against measurements. In 356 oxide cells both constants were a median 2% above those of a method in VASP, whose static constant erred by about 25% against measured oxides. That one was 1.6 to 1.8 times too high for five of nine films with much La or Zr, and only 0.4 to 0.6 of the four highest measured constants, those of Nb₂O₅, SrTa₂O₆, LaLuO₃ and a bismuth borate.", "electronic_dielectric_constant": 4.3, "static_dielectric_constant": 18.1, "mean_born_charges_e": {"Hf": 5.35, "O": -2.48, "Ta": 6.09, "Ti": 5.14}}, "notes_on_the_results": {"remarks": ["One melt gave no relaxation. The relaxation stalled."]}, "run_times": ["r²SCAN+rVV10 relaxation, perturbation theory with a field and Allen–Feldman sums in our DFT code (101 atoms): 760 s on 16 vCPUs (AMD EPYC)."]}